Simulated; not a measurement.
{"material": "I4₁/amd TiO₂(101) on P6₃/mmc Ti(0001)", "what": "A dielectric film's permittivity, and the inverse capacitance of its ideal interface, calculated in r²SCAN+rVV10", "check_against_measurements": "The interface capacitance from this method failed its check against measurements, so it is only an ideal, abrupt interface's and shouldn't be taken for a real device's. On six measured capacitors it did worse than guessing, being about 60 m²/F too low for two of amorphous Al₂O₃, for which sapphire stood in, and from 7 too low to 9 too high for the others. The permittivities were far better than guessing, but also missed the bars that were set beforehand: the static one through a few crystals with soft modes, and the electronic one narrowly.", "cell": {"method": "Both lattices are from r²SCAN+rVV10 in VASP, and the electrode is strained to fit the film. This is the pair's smallest fit, whose faces needn't be those that would grow. The learned potential PET-MAD, with D3's dispersion, relaxed 32 placings and chose the endings and how the two lie. r²SCAN+rVV10 in our DFT code then relaxed the stack to 0.01 eV/Å, within any symmetry that it nearly had, and with the electrode's last 3 Å held where that potential left it. The DFT runs have no spin. It wasn't searched for unstable modes, and nothing tests whether the two would react.", "film": {"bulk_lattice_lengths_A": [3.785, 3.785, 9.516], "atoms": 108, "thickness_between_outer_atoms_A": 20.0, "plane_at_the_interface_before_relaxing": "3 O"}, "electrode": {"bulk_lattice_lengths_A": [2.93, 2.93, 4.638], "atoms": 40, "thickness_between_outer_atoms_A": 9.6, "plane_at_the_interface_before_relaxing": "8 Ti", "strain_in_the_plane": "+0.9% and −3.1%"}, "shortest_distance_across": "1.98 Å, from the electrode's Ti to the film's O"}, "with_frozen_ions": {"method": "r²SCAN+rVV10, with electrons and then holes drawn in by a charged sheet over the film. The ions are frozen.", "program": "our DFT code", "no_value": "The gate changed the filling of the film's own levels by more than our limit, which is 2% of the added carriers, with both electrons and holes. That says nothing of a real stack's leakage, since this functional's gaps are too narrow and the levels may belong to the film's cut faces."}, "bulk_crystal": {"method": "The dielectric response of the film's bulk crystal in r²SCAN+rVV10, along the film's normal, at 0 K and in a fixed cell", "program": "our DFT code", "known_error": "Against measurements, the electronic value was 5% too high on average (41 crystals). The static one was a median of 5% off (43), but up to 60% too high where a mode is soft, and over three times too high in rutile.", "pressure_at_this_lattice_GPa": -1.0, "static_permittivity": 54.2, "electronic_permittivity": 6.12}, "structure": {"about": "As relaxed above. The first 108 atoms are the film's.", "cell_in_the_plane_A": [[-5.678, -5.121], [5.678, -5.121]], "symbols": "O Ti O O Ti O O Ti O O Ti O O Ti O O Ti O O Ti O O Ti O O Ti O O Ti O O Ti O O Ti O O Ti O O Ti O O Ti O O Ti O O Ti O O Ti O O Ti O O Ti O O Ti O O Ti O O Ti O O Ti O O Ti O O Ti O O Ti O O Ti O O Ti O O Ti O O Ti O O Ti O O Ti O O Ti O O Ti O O Ti O Ti Ti Ti Ti Ti Ti Ti Ti Ti Ti Ti Ti Ti Ti Ti Ti Ti Ti Ti Ti Ti Ti Ti Ti Ti Ti Ti Ti Ti Ti Ti Ti Ti Ti Ti Ti Ti Ti Ti Ti", "positions_A": "-1.89 -4.05 36.33; -1.89 -2.45 35.46; 0.00 -1.95 35.67; 3.79 -5.61 34.93; 0.00 -0.11 34.92; -1.89 -3.39 33.96; 0.00 -0.53 32.88; -1.89 -3.89 32.03; 0.00 -3.50 31.95; -1.89 -2.00 31.40; 0.00 -1.63 31.32; -1.89 -4.94 30.49; 0.00 -2.02 29.36; 0.00 -0.22 28.57; 0.00 -4.96 28.46; -1.89 -3.47 27.90; 0.00 -3.10 27.80; 0.00 -1.29 26.99; 0.00 -3.48 25.86; 0.00 -1.66 25.07; 3.78 -6.42 24.95; -1.89 -4.93 24.39; 0.00 -4.53 24.30; 0.00 -2.74 23.49; 0.00 -4.92 22.34; 0.00 -3.15 21.54; -1.90 -2.80 21.45; 0.00 -1.26 20.95; 3.78 -6.05 20.83; 0.00 -4.16 19.87; 3.86 -6.60 18.92; 0.00 -4.84 18.00; -1.93 -4.70 17.42; 0.00 -3.16 16.48; -1.86 -2.70 17.45; 4.07 -6.02 16.37; 1.89 -4.05 36.33; 1.89 -2.45 35.46; -1.89 -7.07 35.67; -3.78 -5.61 34.93; -1.89 -5.24 34.92; 1.89 -3.39 33.96; -1.89 -5.65 32.88; 1.89 -3.89 32.03; 3.79 -3.50 31.95; 1.89 -2.00 31.40; -1.89 -6.75 31.32; 1.89 -4.94 30.49; -1.89 -7.14 29.36; -1.89 -5.34 28.57; 3.78 -4.96 28.45; 1.89 -3.47 27.90; -1.89 -8.23 27.80; -1.89 -6.41 26.99; 3.78 -3.48 25.85; -1.88 -6.78 25.10; -3.78 -6.42 24.95; 1.89 -4.93 24.39; 3.78 -4.56 24.31; -1.89 -7.87 23.48; 3.79 -4.95 22.36; -1.91 -8.28 21.62; 1.90 -2.80 21.45; -1.90 -6.40 20.93; -3.78 -6.05 20.83; 3.75 -4.27 19.93; -3.86 -6.60 18.92; 3.77 -4.88 18.11; 1.93 -4.70 17.42; -1.89 -7.98 17.44; 1.86 -2.70 17.45; -4.07 -6.02 16.37; 0.00 -9.17 36.33; 0.00 -7.58 35.46; 1.89 -7.07 35.67; 0.00 -5.61 34.93; 1.89 -5.24 34.92; 0.00 -8.52 33.96; 1.89 -5.65 32.88; 0.00 -9.02 32.03; -3.78 -3.50 31.95; 0.00 -7.12 31.40; 1.89 -6.75 31.32; 0.00 -10.07 30.49; 1.89 -7.14 29.36; 1.89 -5.34 28.57; -3.78 -4.96 28.45; 0.00 -8.60 27.89; 1.89 -8.23 27.80; 1.89 -6.41 26.99; -3.78 -3.48 25.85; 1.88 -6.78 25.10; 0.00 -6.42 24.94; 0.00 -10.05 24.40; -3.78 -4.56 24.31; 1.89 -7.87 23.48; -3.79 -4.95 22.36; 1.91 -8.28 21.62; 0.00 -7.92 21.42; 1.90 -6.40 20.93; 0.00 -6.05 20.88; -3.74 -4.27 19.93; 0.00 -6.45 19.01; -3.77 -4.88 18.11; 0.00 -9.75 17.75; 1.89 -7.98 17.44; 0.00 -7.81 17.77; 0.00 -6.35 16.39; -1.42 -2.28 6.00; 2.84 -6.47 8.19; -1.41 -2.29 10.56; 2.72 -6.46 12.87; -1.39 -2.26 14.92; 2.84 -4.84 6.00; 1.42 -3.91 8.19; 2.86 -4.87 10.58; 1.41 -3.95 12.82; 2.77 -4.91 15.24; 1.42 -2.28 6.00; 0.00 -1.35 8.19; 1.41 -2.29 10.56; 0.00 -1.27 12.87; 1.40 -2.26 14.92; 0.00 -9.96 6.00; 4.26 -3.91 8.19; 0.00 -9.95 10.61; 4.24 -3.97 13.05; 0.00 -10.04 15.61; -1.42 -7.40 6.00; -2.84 -6.47 8.19; -1.43 -7.48 10.60; -2.71 -6.46 12.87; -1.51 -7.56 15.47; -2.84 -4.84 6.00; -4.26 -3.91 8.19; -2.86 -4.87 10.58; -4.24 -3.97 13.05; -2.77 -4.91 15.24; 1.42 -7.40 6.00; 0.00 -6.47 8.19; 1.43 -7.48 10.60; 0.00 -6.58 12.85; 1.51 -7.56 15.47; 0.00 -4.84 6.00; -1.42 -3.91 8.19; 0.00 -4.92 10.59; -1.41 -3.95 12.82; 0.00 -4.79 15.17"}, "run_times": ["structure search with the learned potential PET-MAD and D3 (148 atoms): 212 s on 16 vCPUs (Intel Xeon).", "r²SCAN+rVV10 relaxation of the stack in our DFT code (148 atoms): 711 s on 16 vCPUs (AMD EPYC).", "r²SCAN+rVV10 gating of the stack with frozen ions in our DFT code, 2 runs (148 atoms): 375 to 494 s each on 32 vCPUs (AMD EPYC).", "r²SCAN+rVV10 dielectric response of the bulk crystal in our DFT code (6 atoms): 31 s on 16 vCPUs (AMD EPYC)."]}